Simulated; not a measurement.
{"formula": "Sr2NiCu3As4", "space_group": "P-4m2", "property": "orbital make-up of the electronic states", "method": {"name": "r²SCAN, with Löwdin's projections of the states", "program": "our DFT code", "known_error": "In our tests on 61 crystals, our DFT code and VASP agreed within 0.05 eV on a centre and 1 point on a share nine times in ten, but another choice of orbitals often changes a share by 10 to 60% of itself, and typically moves a centre by 0.1 eV, or by 0.3 for an early metal's d and 0.7 for a metal's p."}, "notes": ["Our DFT code projects the states on free atoms' orbitals, made orthogonal by Löwdin's method, and our own script averages over energy, so counts and shares are approximate.", "A shell's centre is the mean energy of the middle 80% of its filled states, over all its element's atoms, and its marks are the means around their 10% and 90% points. Its count includes its share of the bonds, so a formally empty shell has one too.", "Energies are from the Fermi level, and states are counted down to −12 eV, or −17 for As 4s and As 4p. A shell may have gaps between its marks, so its centre is a mean and needn't be a level. Weight in a distant band can pull a mark far out, and the centre too.", "Densities of states are of both spins, and are converged to about 5%, except beside narrow peaks and in dips. Those at the Fermi level are averaged over about 0.1 eV, so beside a steep edge they take in its tail.", "The rest of the states lies in shells that aren't named, such as most elements' outer s, or in no orbital, as between the atoms. Most metals' empty p shells aren't projected on, so their neighbours' counts and shares take in part of that weight.", "The empty d shell of Sr is projected on for the shares, and not for the counts.", "The d shell of Sr is wide enough to take in part of the neighbours' states, so its weight at the Fermi level can be too high."], "structure": {"cell": {"a": 4.306, "c": 9.853}, "sites": [["Sr", "2g", 0, 0.5, 0.2457], ["Ni", "1a", 0, 0, 0], ["Cu", "1b", 0.5, 0.5, 0], ["Cu", "2g", 0, 0.5, 0.6255], ["As", "1c", 0.5, 0.5, 0.5], ["As", "1d", 0, 0, 0.5], ["As", "2g", 0, 0.5, 0.8759]], "relaxed_in": "r²SCAN", "starting_structure": "a calculated one from the Alexandria database"}, "values": {"filled_shells": {"Ni 3d": {"electrons_per_atom": 9.0, "centre_eV": -1.55, "lower_mark_eV": -3.1, "upper_mark_eV": -0.5}, "Cu 3d": {"electrons_per_atom": 9.7, "centre_eV": -3.4, "lower_mark_eV": -4.5, "upper_mark_eV": -2.2}, "As 4s": {"electrons_per_atom": 1.8, "centre_eV": -11.33, "lower_mark_eV": -12.7, "upper_mark_eV": -5.7}, "As 4p": {"electrons_per_atom": 4.1, "centre_eV": -3.6, "lower_mark_eV": -5.9, "upper_mark_eV": -0.9}}, "states_at_the_fermi_level_per_eV_per_atom": 0.47, "mean_states_per_eV_per_atom_in_ranges_from_the_fermi_level": {"−1.5 to 0 eV": 0.64, "−0.3 to 0 eV": 0.41, "0 to 0.3 eV": 0.44, "0 to 1.5 eV": 0.23}, "shares_at_the_fermi_level_percent": {"As 4p": 43, "Ni 3d": 26, "Cu 3d": 12, "Sr 4d": 10, "As 4s": 3, "the rest": 6}, "states_at_the_fermi_level_per_eV_per_atom_of_its_element": {"Sr 4d": 0.24, "Ni 3d": 1.19, "Cu 3d": 0.18, "As 4s": 0.036, "As 4p": 0.5}}, "ground_state": {"method": "r²SCAN", "program": "our DFT code", "energy_above_hull_meV_per_atom": 50, "magnetic_order": "none"}, "notes_on_the_results": {"notes": ["Within 1.5 eV of the Fermi level the density of states, per eV and atom and averaged over about 0.1 eV, is highest (1.05) at the lower end of that range. Within 1.5 eV of the Fermi level it is lowest (0.11) at +1.05 eV."]}, "run_times": {"this_property": ["Our DFT code, r²SCAN single point with density of states, 2 runs (10 atoms, 256 k-points, 1,575-point k-mesh for the density of states): 30 to 32 s each on 16 vCPUs (AMD EPYC).", "Of these, the runs added for the analysis of the shells (methods run: r²SCAN) used 8.5 vCPU-minutes.", "Of these, the runs added for the analysis of the Fermi level (methods run: r²SCAN) used 8.0 vCPU-minutes.", "A calculation may also rest on runs that weren't added for it."]}}